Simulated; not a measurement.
{"formula": "LiCmPo2", "space_group": "R-3m", "property": "magnetic ordering temperature, exchange couplings and magnons", "method": {"name": "r²SCAN+rVV10 fit to collinear orders' energies, with a classical Monte Carlo", "program": "The DFT code and UppASD 6.0.2", "known_error": "Our tests had too few crystals with such spins to give its error."}, "notes": ["These values belong to the calculated collinear order, which may well not be the real one, and another order would have others.", "The couplings are from the energies of collinear orders, with the relaxed crystal held. 16 runs were made, in cells of up to 16 atoms. The k-meshes have 20 to 49 points.", "The Curie–Weiss temperature is much rougher than an ordering temperature, and can have the wrong sign where couplings compete.", "With the same couplings, quantum spins S would have mean-field and Curie–Weiss temperatures (S + 1)/S times as large as these classical ones.", "The remaining notes are on the crystal's structure and ground state.", "Nearly all the compounds of Cm and Po from which the hull is built are copies of like elements' compounds, so a missing competing phase is likelier than usual.", "The ground state's two gaps alone don't show whether spin–orbit coupling has inverted the bands.", "Without spin–orbit coupling, the gap in r²SCAN+rVV10 of a compound of Pb, Bi or Po can be far wider than the real one, as it is in PbTe and Bi₂Te₃.", "With spin–orbit coupling a gap in r²SCAN+rVV10 is usually too narrow, unless the bands are inverted, so it needn't be nearer the real one than the gap without.", "r²SCAN+rVV10 can choose the wrong magnetic order, or give one to a crystal that really has none."], "caution": "Some of these results are doubtful; see the notes after them.", "values": {"neel_temperature_K": null}, "structure": {"cell": {"a": 4.491, "c": 21.646}, "sites": [["Li", "3a", 0, 0, 0], ["Cm", "3b", 0, 0, 0.5], ["Po", "6c", 0, 0, 0.254]], "relaxed_in": "r²SCAN+rVV10", "starting_structure": "a guess, made by putting other elements into another crystal's structure, with its cell estimated from like compounds, by learned potentials and a fit to DFT's volumes"}, "ground_state": {"method": "r²SCAN+rVV10", "program": "dft", "energy_above_hull_meV_per_atom": 0, "magnetic_order": "antiferromagnetic"}, "notes_on_the_results": {"notes": ["Because of the f moments of Cm, none of the figures below is given as a value.", "They are fitted to E = −Σ J e·e over pairs of unit vectors, so a positive J favours parallel spins. There are 5 couplings, out to 9.0 Å, which take in those of longer bonds. Of the couplings, 2 are too small to tell from none, and taken as none. The fit misses the energies by 0.23 meV per spin, where those energies span 4.6 meV per spin. So large a misfit could hide weak couplings that matter, so the results are rough. The spins are Cm 7.0 μB, by the orders' net moments. Spin–orbit coupling is left out, and the functional describes the f moments of Cm badly, so what follows may be far from the truth.", "The chief couplings in meV, each with the first atom's number of such neighbours and how their spins lie: Cm–Cm −0.71 (6 at 4.49 Å, 67% opposed), −0.22 (6 at 8.89 Å, opposed), −0.15 (6 at 8.98 Å, parallel).", "All of one atom's couplings add up to: Cm +1.80 meV. In such a sum each counts as positive where it favours this order. In the model, parallel spins lie 4.1 meV per spin above this order, with the structure held.", "Cooled in UppASD, the model ends in a spiral or canted state, 0.47 meV per spin below this order. That gain is 34.4% of the cooled state's energy. In that state the Cm–Cm pairs at 4.49 Å that are parallel in this order have a mean cosine of −0.10, and the Cm–Cm pairs at 8.98 Å that are parallel in this order have a mean cosine of −0.39.", "In a classical Monte Carlo (UppASD) the cooled state orders at 4.9 K, against 11 K in mean field. That state isn't the collinear order that was calculated. The Curie–Weiss temperature is −25 K for these classical spins."]}, "run_times": {"this_property": ["r²SCAN+rVV10 single point, 8 runs (spin-polarised): from 41 s (8 atoms, 49 k-points) to 2.1 min (16 atoms, 20 k-points) on 4 vCPUs (Intel Xeon), summing to 9.3 min.", "r²SCAN+rVV10 single point, 8 runs (16 atoms, spin-polarised): from 17 s (25 k-points) to 69 s (24 k-points) on 16 vCPUs, summing to 5.8 min.", "UppASD, classical Heisenberg Monte Carlo temperature scan with the model's ground state (2 spins and 18 couplings per cell, supercells of some thousands of spins): 37 s on 16 vCPUs (AMD EPYC).", "Together these used 2.3 vCPU-hours."]}}